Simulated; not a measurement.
{"formula": "MnTiF6", "space_group": "R-3", "property": "magnetic ground state among collinear orders", "method": {"name": "r²SCAN+U (U = 1.7 eV on Mn and 1.4 eV on Ti)", "program": "dft", "known_error": "On oxides and halides with a U in our tests, it told rightly whether a magnet has a net moment or is an antiferromagnet in 158 of 184, missed measured ordered moments by 0.3 μB on average, and gave an order to 10 of 11 that really have none. Its competing phases and elements may have used any of our builds. Put on one zero, their energies agreed within 0.13 meV per atom in nine of ten, but about one magnetic run in fifty ended in another state."}, "notes": ["The moments are spins alone, and a site's is that within a sphere whose radius is about 0.4 of its atom's shortest bond.", "In our tests on five chlorides and bromides, the gap in r²SCAN with a U was up to 1.5 eV too narrow. We have tested no fluoride, whose gap may be several eV too narrow."], "caution": "Some of these results are doubtful; see the notes after them.", "structure": {"cell": {"a": 5.291, "c": 13.864}, "sites": [["Mn", "3a", 0, 0, 0], ["Ti", "3b", 0, 0, 0.5], ["F", "18f", 0.0209, 0.4083, 0.245]], "relaxed_in": "r²SCAN+U (U = 1.7 eV on Mn and 1.4 eV on Ti)", "starting_structure": "a calculated one, made by putting other elements into a structure from the Materials Project or the Crystallography Open Database and relaxing it with the learned potential PET-OMat"}, "values": {"magnetic_order": "antiferromagnetic", "kind_of_order_is_decided_in_this_method": true, "net_moment_μB_per_formula_unit": 0.0, "site_moments_μB": {"Mn": [4.25, -4.25]}, "list_of_orders": [{"order": "the ground state's order (spins opposed in none of the Mn–Mn pairs at 5.29 Å and all at 5.54 Å)", "energy_meV_per_magnetic_atom": -1.0}, {"order": "spins opposed in 2/3 of the Mn–Mn pairs at 5.29 Å and 1/3 at 5.54 Å", "energy_meV_per_magnetic_atom": -1.0}, {"order": "spins opposed in 2/3 of the Mn–Mn pairs at 5.29 Å and 2/3 at 5.54 Å", "energy_meV_per_magnetic_atom": 0.0}, {"order": "parallel spins", "energy_meV_per_magnetic_atom": 0}]}, "ground_state": {"method": "r²SCAN+U", "program": "dft", "energy_above_hull_meV_per_atom": 0}, "notes_on_the_results": {"notes": ["By their coarse meshes of k-points, the list's energies can be several meV off.", "Spins are parallel out to 5.29 Å, and opposed in all of the Mn–Mn pairs at 5.54 Å and in all at 7.66 Å. The spins form alternating (001) layers, 4.6 Å apart.", "This is the lowest state found from four collinear starts. The list's distances and energies, per Mn, are from rougher runs with fewer k-points, on the structure relaxed from parallel spins. With the full k-points, and relaxed only where that promised a gain, this state lies 1.0 meV per Mn below parallel spins. Relaxing this order promised next to no gain, so its structure is the one to which the parallel start relaxed."]}}